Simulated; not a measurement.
{"formula": "Zr2Ni", "space_group": "I4/mcm", "property": "the elastic constants, and the bulk, shear and Young's moduli", "method": {"name": "small strains, starting from the crystal as relaxed in optB86b-vdW", "program": "VASP 6.6.1", "run_in": "optB86b-vdW", "as_run": ["VASP strained the relaxed crystal, in optB86b-vdW."], "in_general": "The cell is strained slightly along each independent direction, its atoms are relaxed, and the elastic constants are read from the stresses, in the ground state's own method and magnetic order. The moduli are Hill's means for a dense polycrystal at 0 K. They say how a perfect crystal gives at first, and nothing of when it yields or breaks. Our DFT code, VASP or ABINIT gives the forces and stresses, and our own scripts fit the constants to them. Outside our DFT code they also relax the atoms, and they correct VASP's stress for its cutoff."}, "notes": ["VASP strained the relaxed crystal, in optB86b-vdW."], "values": {"bulk_modulus_in_GPa": 127, "shear_modulus_in_GPa": 22, "Young's_modulus_in_GPa": 63}, "structure": {"cell": {"a": 6.455, "c": 5.174}, "sites": [["Zr", "8h", 0.1624, 0.6624, 0], ["Ni", "4a", 0, 0, 0.25]], "relaxed_in": "optB86b-vdW", "starting_structure": "a measured one from the Crystallography Open Database"}, "notes_on_the_results": {"notes": ["Elastic constants in GPa (atoms relaxed under strains of about 2%, x along a and y in the plane of a and b): C₁₁ = 173, C₁₂ = 130, C₁₃ = 94.2, C₃₃ = 169, C₄₄ = 26.2, C₆₆ = 8.7.", "A polycrystal, by Hill's mean: bulk modulus 127 GPa, shear modulus 22.2 GPa, Young's modulus 62.9 GPa, Poisson's ratio 0.42."]}, "run_times": {"this_calculation": ["The learned potential PET-OMat, finite-difference Hessian to precondition DFT's relaxation, 4 runs (6 atoms): 9 to 10 s each on 4 vCPUs (AMD EPYC), summing to 37 s.", "VASP, optB86b-vdW relaxation in a fixed cell for the elastic constants, 4 runs (6 atoms, 13×13×13 k-mesh): from 12 min to 23 min (both of those: 3 steps) on 16 vCPUs, summing to 66 min.", "Together these used 18 vCPU-hours."]}}